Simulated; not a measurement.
{"formula": "CeRhAs", "space_group": "Pnma", "property": "the elastic constants, and the bulk, shear and Young's moduli", "method": {"name": "small strains, starting from the crystal as relaxed in r²SCAN+D4", "program": "our DFT code", "run_in": "r²SCAN+D4", "as_run": ["Our DFT code strained the relaxed crystal, in r²SCAN+D4."], "by_quantity": ["bulk modulus: r²SCAN+D4, Hill's mean"], "in_general": "The cell is strained slightly along each independent direction, its atoms are relaxed, and the elastic constants are read from the stresses, in the ground state's own method and magnetic order. The moduli are Hill's means for a dense polycrystal at 0 K. They say how a perfect crystal gives at first, and nothing of when it yields or breaks. Our DFT code, VASP or ABINIT gives the forces and stresses, and our own scripts fit the constants to them. Outside our DFT code they also relax the atoms, and they correct VASP's stress for its cutoff.", "caveats": ["A shear can turn the partly filled f orbitals, and so soften the crystal far more here than it really does, or even make it seem unstable."]}, "notes": ["Our DFT code strained the relaxed crystal, in r²SCAN+D4.", "A shear can turn the partly filled f orbitals, and so soften the crystal far more here than it really does, or even make it seem unstable."], "structure": {"cell": {"a": 7.615, "b": 4.408, "c": 7.144}, "sites": [["Ce", "4c", -0.0093, 0.25, 0.2301], ["Rh", "4c", 0.2537, 0.25, 0.5594], ["As", "4c", 0.2808, 0.25, 0.9063]], "relaxed_in": "r²SCAN+D4", "starting_structure": "a measured one from the Crystallography Open Database"}, "values": {"bulk_modulus_in_GPa": 107, "shear_modulus_in_GPa": 34, "Young's_modulus_in_GPa": 91}, "notes_on_the_results": {"notes": ["Elastic constants in GPa (atoms relaxed under strains of about 1%, x along a and y in the plane of a and b, averaged over magnetic domains): C₁₁ = 112, C₁₂ = 56.6, C₁₃ = 77.3, C₂₂ = 179, C₂₃ = 156, C₃₃ = 216, C₄₄ = 30.5, C₅₅ = 36.0, C₆₆ = 40.4.", "A polycrystal, by Hill's mean: bulk modulus 107 GPa, shear modulus 33.6 GPa, Young's modulus 91.2 GPa, Poisson's ratio 0.36.", "A scan of these strained cells with the program dftd4 found no sharp step in D4."]}, "run_times": {"this_calculation": ["Our DFT code, r²SCAN+D4 relaxation in a fixed cell for the elastic constants, 9 runs (24 atoms, 6×6×6 k-mesh, spin-polarised): from 8.0 min (3 steps) to 38 min (6 steps) on 16 vCPUs, summing to 2.6 h.", "dftd4, D4 dispersion coefficients under strain (24 atoms): 2 s on 4 vCPUs (Intel Xeon).", "Together these used 42 vCPU-hours."]}}